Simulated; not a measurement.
{"formula": "IrPt2Cu", "space_group": "Cmmm", "property": "Bader charges", "method": {"name": "r²SCAN, with Bader's analysis of the density", "program": "our DFT code", "known_error": "In our tests on over 100 crystals, our DFT code's and VASP's mean charges of an element differed by 0.01 e in the median, and by about 0.3 e at most, in perchlorates, where our DFT code's match a calculation with all the electrons."}, "notes": ["A Bader charge is not an oxidation state: in a salt it's usually smaller, and in an alloy it also counts how the atoms share the space.", "Our own script averages the atoms' charges, and gives any maximum of the density on a bond between two like atoms of a non-metal or metalloid to those atoms.", "Electrons between the atoms, as in an electride, count as an atom's unless the density has a maximum there.", "The values leave out spin–orbit coupling."], "values": {"mean_charges_e": {"Ir": 0.0, "Pt": -0.22, "Cu": 0.45}, "mean_basin_volumes_Å3": {"Ir": 15.0, "Pt": 15.8, "Cu": 10.1}}, "structure": {"cell": {"a": 5.413, "b": 7.715, "c": 2.713}, "sites": [["Ir", "2a", 0, 0, 0], ["Pt", "4f", 0.25, 0.25, 0.5], ["Cu", "2b", 0.5, 0, 0]], "relaxed_in": "r²SCAN", "starting_structure": "a calculated one from the Alexandria database"}, "ground_state": {"method": "r²SCAN", "program": "our DFT code", "energy_above_hull_meV_per_atom": 40, "magnetic_order": "none"}, "run_times": {"this_property": ["Our DFT code, r²SCAN single point with Bader charges (4 atoms, 3,456 k-points): 35 s on 4 vCPUs (AMD EPYC)."]}}